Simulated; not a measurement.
{"formula": "NiRh2", "space_group": "Immm", "property": "electric field gradients and quadrupole couplings", "method": {"name": "r²SCAN", "program": "our DFT code", "known_error": "In our tests on 74 crystals, none a known magnet or with a U, 83 quadrupole couplings lay typically 10% from the measured ones, but small ones can be far off, and in four salts with nearly degenerate d orbitals Fe's Mössbauer splittings were mostly 1.6 to 3 times too large."}, "notes": ["The gradients are for atoms at rest. Vzz is the tensor's principal value of largest size. A coupling is the size of eQVzz/h, for the isotope's tabulated quadrupole moment Q (Stone, IAEA, INDC(NDS)-0833, 2021).", "The gradient at Ni is less sure than the known error says. In our repeats of gradients over 0.3 × 10²¹ V/m² that passed our other checks, our DFT code's and VASP's sizes differed by over a quarter at 17 of 48 sites of Ni and 12 of 44 of Ir, against 4% of all others.", "The gradients are those of the magnetic state, whose order, uneven filling of the orbitals or slight distortion can give a site a gradient or an asymmetry that the structure's symmetry forbids. Where it makes a site's atoms differ, the largest is given. An NQR line leaves out the hyperfine field of that order, which would split it.", "The remaining notes are on the crystal's structure and ground state.", "r²SCAN can give a metal moments that are too large, or that the real one lacks, and can choose the wrong order."], "caution": "Some of these results are doubtful; see the notes after them.", "structure": {"cell": {"a": 2.654, "b": 3.685, "c": 7.88}, "sites": [["Ni", "2a", 0, 0, 0], ["Rh", "4i", 0, 0, 0.3353]], "relaxed_in": "r²SCAN", "starting_structure": "a calculated one, made by putting other elements into a structure from the Materials Project or the Crystallography Open Database and relaxing it with the learned potential PET-OMat"}, "values": {"sites": {"Ni": {"Vzz_1e21_V_per_m2": -1.3, "asymmetry": 0.94, "Vzz_axis": "along b", "isotope": "61Ni", "quadrupole_coupling_size_MHz": 5.1, "highest_NQR_line_MHz": 2.9}, "Rh": {"Vzz_1e21_V_per_m2": 0.56, "asymmetry": 0.8}}}, "ground_state": {"method": "r²SCAN", "program": "our DFT code", "energy_above_hull_meV_per_atom": 41, "magnetic_order": "ferromagnetic"}, "notes_on_the_results": {"notes": ["By Löwdin's projections, Ni's d orbitals hold 8.73 electrons, and dxy + dx²−y² − (dxz + dyz)/2 − dz² is −0.01, with z along the axis of Vzz. These counts move charge from anions to cations, so they compare only between sites with like neighbours, and to about 0.03 electron. A positive imbalance makes Vzz more positive, but uneven p orbitals, which aren't counted, often outweigh it.", "At Rh, a coarser mesh of k-points may change the gradient by up to a quarter, or by 0.04 × 10²¹ V/m² where it is small.", "Where the asymmetry is near 1, Vzz's sign and axis say little."]}, "run_times": {"this_property": ["Our DFT code, r²SCAN single point with electric field gradients, 2 runs (3 atoms, spin-polarised): 48 s (10,368 k-points) and 93 s (24,696 k-points) on 16 vCPUs (AMD EPYC).", "Our DFT code, r²SCAN single point (3 atoms, 7,776 k-points, spin-polarised): 37 s on 16 vCPUs (AMD EPYC).", "Together these used 47 vCPU-minutes."]}}